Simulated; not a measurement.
{"formula": "Ba(BF4)F", "space_group": "Amm2", "property": "band gap under pressure", "method": {"name": "r²SCAN, from cells of slightly less and more volume with the shape and atoms relaxed, at 0 K", "program": "dft", "known_error": "In our tests of r²SCAN on nine mostly stiff crystals without moments, the gap's dE/d ln V was on average 1.0 eV from the measured one and its dE/dP 7 meV per GPa, though a soft crystal's error per GPa can be many times that."}, "notes": ["The remaining notes are on the crystal's structure and ground state.", "The gap of a halide in r²SCAN is typically 25 to 35% too narrow, by our tests."], "caution": "Some of these results are doubtful; see the notes after them.", "structure": {"cell": {"a": 5.236, "b": 4.814, "c": 7.627}, "sites": [["Ba", "2a", 0, 0, 0], ["B", "2b", 0.5, 0, 0.4177], ["F", "2a", 0, 0, 0.6592], ["F", "4c", 0.2771, 0, 0.3148], ["F", "4e", 0.5, 0.2386, 0.5203]], "relaxed_in": "r²SCAN", "starting_structure": "a calculated one from the Alexandria database"}, "values": {"gap_slope_with_pressure_meV_per_GPa": null, "gap_slope_with_log_volume_eV": null, "least_direct_gap_slope_with_log_volume_eV": -5.08, "hydrostatic_bulk_modulus_GPa": 45.5}, "ground_state": {"method": "r²SCAN", "program": "dft", "energy_above_hull_meV_per_atom": 18, "band_gap_eV": 8.03, "magnetic_order": "none"}, "notes_on_the_results": {"notes": ["With 2% less and more volume (steps of 0.02 in ln V), and the shape and atoms relaxed, the pressure changes by +0.96 and −0.86 GPa, which is a bulk modulus of 45.5 GPa. Each 1% of volume changes a by 0.42%, b by 0.23% and c by 0.36%.", "The r²SCAN gap changes by +75 meV when squeezed and by −83 meV when stretched. Those make no single slope, as the top of the valence bands moves to another k-point when stretched. The squeezed side alone gives a dE/d ln V of −3.74 eV and the stretched side −4.16, and neither counts as a result.", "The least direct gap changes by +100 meV when squeezed and by −103 meV when stretched, so its dE/d ln V is −5.08 eV and its dE/dP is 111.5 meV per GPa.", "A small strain leads to a lower energy, so the structure may be unstable, and these results are for it with its symmetry kept.", "The remaining notes are on the crystal's structure and ground state.", "The crystal lies 18 meV per atom above another structure of this formula, one from our own calculations in space group Pmn2_1."]}, "run_times": {"this_property": ["r²SCAN relaxation in a fixed cell, 6 runs (7 atoms, 384 k-points): from 11 s (1 step) to 16 s (4 steps) on 4 vCPUs (AMD EPYC), summing to 80 s.", "r²SCAN single point with band energies, 3 runs (7 atoms): from 5 s to 6 s (both of those: 90 k-points, bands at 55 k-points) on 4 vCPUs (AMD EPYC), summing to 16 s.", "Together these used 6.4 vCPU-minutes."]}}